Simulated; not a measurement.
{"formula": "ScCo12B6", "space_group": "R-3m", "property": "magnetic moments under pressure", "method": {"name": "r²SCAN, from cells of slightly less and more volume with the shape and atoms relaxed, at 0 K", "program": "dft", "known_error": "In our tests of r²SCAN on three strongly magnetic metals, the net moment's fall with pressure was within 12% of the measured one in two of them, but three times too small in YFe₂, and in 29 crystals whose d ln m/d ln V was 1 or more, another meta-GGA found no magnetic order in half, and typically differed by a factor of two in the rest."}, "notes": ["The remaining notes are on the crystal's structure and ground state.", "r²SCAN puts the magnetic metals Cr, Fe and Co too low in energy beside many of their compounds, so one that has been made can seem unstable, most of all where that element is among its competing phases.", "r²SCAN can give a metal moments that are too large, or that the real one lacks, and can choose the wrong order."], "caution": "The crystal's structure or ground state is in some doubt; see the notes after the results.", "values": {"log_moment_slope_with_log_volume": 2.1, "hydrostatic_bulk_modulus_GPa": 216}, "structure": {"cell": {"a": 9.304, "c": 7.289}, "sites": [["Sc", "3a", 0, 0, 0], ["Co", "18g", 0.3685, 0, 0.5], ["Co", "18h", 0.0896, 0.9104, 0.3628], ["B", "18h", 0.151, 0.849, 0.6161]], "relaxed_in": "r²SCAN", "starting_structure": "a calculated one from the Alexandria database"}, "ground_state": {"method": "r²SCAN", "program": "dft", "energy_above_hull_meV_per_atom": 66, "magnetic_order": "ferromagnetic", "kind_of_order_is_decided_in_this_method": false}, "notes_on_the_results": {"notes": ["With 2% less and more volume (steps of 0.02 in ln V), and the shape and atoms relaxed, in the same magnetic order, the pressure changes by +4.64 and −4.00 GPa, which is a bulk modulus of 216 GPa. Each 1% of volume changes a by 0.35% and c by 0.30%.", "The integral of the spin density's size, which is 0.67 μB per atom, changes by −3.62% when squeezed and by +4.79% when stretched, so d ln m/d ln V is 2.10. The net moment changes by −0.357 and +0.597 μB per formula unit.", "The remaining notes are on the crystal's structure and ground state.", "The magnetic order is undecided, since the lowest states are too close to rank with confidence."]}, "run_times": {"this_property": ["r²SCAN relaxation in a fixed cell, 7 runs (19 atoms, 540 k-points, spin-polarised): from 77 s (3 steps) to 2.5 min (5 steps) on 16 vCPUs (Intel Xeon), summing to 13 min."]}}